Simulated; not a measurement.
{"property": "capture of carriers at a defect's level", "host": "α-quartz SiO₂", "formula": "SiO2", "space_group": "P3_221", "defect": "Hf on a site of Si next to an interstitial F", "symbol": "Hf_Si–F_i", "level": "(+1/0)", "method": "Every value is calculated by DFT, and not measured, in our plane-wave PAW DFT code. Each is under its method's name: the screened hybrid HSE06; DD-r²SCAN, which is r²SCAN with a share of 1/ε∞ = 0.417 of unscreened exact exchange; the middle-range hybrid HISS; or plain r²SCAN, whose gap is too narrow. The cell has 144 sites, on r²SCAN's lattice, with one mean-value k-point and smooth cutoffs centred on 510 eV (HSE06 and HISS) and 570 eV (DD-r²SCAN and r²SCAN). Each charge's start came from a search of many sites, shapes and spins in r²SCAN and HSE06, on an earlier build. HSE06 relaxed those starts. To find two states that a downhill path joins, one charge's structure is then given the other charge and relaxed. Each method relaxed both states at those spins, and followed each along the line through the minima, with closed shells kept unpolarised. Lower electronic states were searched for at both minima's structures, and not at the other points. The points take a looser SCF tolerance than the default, which moved a test's energy by under 0.2 meV. Where the carrier leaves its orbital on the defect, the difference of the two curves is extended as a straight line. Levels have Kumagai and Oba's correction (Phys. Rev. B 89, 195205), and count from that method's own band edges. The ions beyond the cell are added, as a second vibration that a point charge displaces, to the relaxation energies, Huang–Rhys factors, light, barriers and cross-sections. Cross-sections follow Alkauskas, Yan and Van de Walle (Phys. Rev. B 90, 075202), on each method's anharmonic curves. All take HSE06's electron–phonon coupling with the bands within 26 meV of the edge, uncorrected for the cell's charge, and a point charge's Sommerfeld factor at HSE06's harmonic mean mass. That analysis is by our own code. There is no spin–orbit coupling, dispersion term, vibrational entropy or narrowing of the gap by vibrations.", "lab_check": {"result": "This kind missed most of the marks that were set before it was compared with measurements. Only its levels passed. The figures are HSE06's, mostly for Si, Ge and GaN, and no gate oxide or silicon nitride was checked.", "levels": "Passed in HSE06 and DD-r²SCAN, and missed in the other two. 55 of 57 were found, and missed by 0.13 eV on average (10% of the gap), and by up to 0.67. DD-r²SCAN's missed by 0.13, HISS's by 0.18 and r²SCAN's by 0.28. Differences within a host missed by 0.14 eV, which is 90% of their mean size, though those over 0.2 eV had the right sign in 93% of pairs. The only three in oxides (Ga₂O₃ and ZnO) were all about 0.4 eV too shallow (34 to 71% of their depth). HSE06's gaps of GaN and AlN are 8% too narrow, and the other hybrids' 5 to 16% too wide. Oxides' gaps may be further off.", "relaxation_energies": "Missed. 20 were too large by 0.17 eV on average (53% of the measured mean), as an offset and not a factor, and the other hybrids' were larger still. In GaN about 0.07 eV of that comes from how the measured ones are defined. Changes within a host were good to 28%, and those over 0.1 eV had the right sign in 96% of pairs. Ten phonon energies were 37% too low, largely as they leave out the ions beyond the cell.", "light": "Missed. All 16 energies were too low, by 0.45 eV on average (17%; DD-r²SCAN's missed by 12% and HISS's by 11%) and by up to 1.3 in ZnO, though changes over 0.2 eV within a host all had the right sign. Ten widths in GaN were within 11% on average, but their order was unreliable.", "cross_sections": "Missed badly. 30 of 44 got a value. The 16 that release under three times their relaxation energy were off by a median factor of 10, and by up to 10⁵. The other 14 were off by a median factor of about 6,000, and by up to 10¹⁰ or more, nearly all too low, as were all 7 at attractive centres.", "barriers": "Missed. The cross-sections' own had a value for only 11, which missed by 0.02 eV on average, or as much as their size. Of the 16 classical barriers on the curves, 8 were under 0.1 eV, and the rest were 0.12 to 2.3 eV. So a high barrier or a small cross-section here doesn't show that the real capture is slow."}, "known_error": "A random sample, of 69 levels of 25 defects, was repeated in HSE06 in a cell about twice as large, at one k-point. In gaps over 2 eV the levels moved by 0.3% of the gap on average, the relaxation energies by 1.5% of their mean and the barriers by 5% of theirs. In narrower gaps those were 1.3%, 7% and 27%, the last mostly in a few cases. Cross-sections typically moved under twofold, but at worst by over 10⁵ (in Ge). By the later, fuller set of those repeats, about one in nine distances between the minima, and one in seven Huang–Rhys factors, moved by 10% or more. Searching 26 crossings in all coordinates changed their barriers by about 20% of their mean, and lowered 5 by over 0.1 eV. In a small cell, VASP's HSE06 repeated 172 sums of the two relaxation energies to 0.3% of their mean in the wider gaps, and to 0.5% in the narrower. In one more it ended in another electronic state, and was 55% higher. A barrier that rests on an extended curve is rough. Searching 61 defects again, with three times the random moves, found a lower state at 7 of their 183 stable charges (4%).", "definitions": "Q is the mass-weighted distance along the straight line from the higher charge's minimum (x = 0) to the lower's (x = 1). A charge's relaxation energy is its energy at the other's structure above its own minimum. Its phonon energy is from the cell's curvature along Q about that minimum, and its Huang–Rhys factor counts the phonons in its relaxation. A barrier on the curves is the least classical energy at which the two states meet, with the carrier at its band's edge. Tunnelling or a crossing off the line can make a real activation energy far lower, and a repulsive centre's field adds to it. Marcus's is (released − λ)²/4λ, for the mean relaxation energy λ, where the two are within twofold. A capture is inverted if it releases more than the final charge's relaxation energy. Light's energies are vertical ones, between the level and that band's edge. They're given where they lie in the gap and both charges keep the carrier on the defect, and don't show that it glows. A width is at half height, for a Gaussian. It takes one vibration along the line for all those in the cell, and so is narrower than they would give wherever soft and stiff ones both take part. A cross-section is for direct capture by many phonons alone, into one final structure, and is the coefficient over √(3kT/m), with the density-of-states mass. It leaves out capture through excited or hydrogen-like states, other vibrations, Auger capture and light, so a real one can be far larger. The carrier is taken to be in its band, though many oxides trap holes by themselves. A host's atom between the sites, with an empty site beside it, has sometimes just swung aside by about 1 Å, with its bonds whole. A small v is a vacancy.", "notes_with_values_in_HSE06_unless_they_name_another_method": ["Some of these results are doubtful; see the notes after them."], "band_gap_eV": {"HSE06": 7.82, "DD-r²SCAN": 10.58, "HISS": 8.97, "r²SCAN": 6.61}, "level_above_valence_band_eV": {"HSE06": 0.87, "DD-r²SCAN": 2.25, "HISS": 1.47, "r²SCAN": -0.24}, "distance_between_the_minima_u½Å": {"HSE06": 19.25, "DD-r²SCAN": 19.65, "HISS": 19.5, "r²SCAN": 19.42}, "longest_move_of_an_atom_Å": {"HSE06": 1.35, "DD-r²SCAN": 1.36, "HISS": 1.35, "r²SCAN": 1.36}, "part_of_each_relaxation_energy_from_ions_beyond_the_cell_eV": 0.33, "states": [{"charge": 1, "net_spin_μB": 0, "structure_in_HSE06": "One Hf lies between the sites, with 5 O at 1.88 to 2.37 Å. One F lies between the sites, with 1 O at 1.41 Å. A 4-fold site of Si is empty, 1.50 Å from the Hf and 2.01 Å from the F. Those two atoms are 3.46 Å apart.", "relaxation_is_a_rough_one_from_an_extended_curve_in": "HSE06", "relaxation_energy_eV": {"HSE06": 2.35, "DD-r²SCAN": 3.49, "HISS": 3.1, "r²SCAN": 0.89}, "phonon_energy_meV": {"HSE06": 25, "DD-r²SCAN": 25, "HISS": 25, "r²SCAN": 25}, "Huang_Rhys_factor": {"HSE06": 82.0, "DD-r²SCAN": 130.0, "HISS": 110.0, "r²SCAN": 25.0}}, {"charge": 0, "net_spin_μB": 1, "structure_in_HSE06": "One Hf lies on a 4-fold site of Si, with 4 O at 1.92 to 2.11 Å and 1 F at 2.03 Å. One F lies between the sites, with 1 O at 2.01 Å, 1 Hf at 2.03 Å and 1 Si at 2.55 Å. Those two atoms are 2.03 Å apart.", "relaxation_is_a_rough_one_from_an_extended_curve_in": "r²SCAN", "relaxation_energy_eV": {"HSE06": 6.71, "DD-r²SCAN": 7.72, "HISS": 7.17, "r²SCAN": 6.46}, "phonon_energy_meV": {"HSE06": 27, "DD-r²SCAN": 28, "HISS": 27, "r²SCAN": 26}, "Huang_Rhys_factor": {"HSE06": 240.0, "DD-r²SCAN": 270.0, "HISS": 250.0, "r²SCAN": 240.0}}], "electron_capture": {"reaction": "Hf_Si–F_i(+1) + e⁻ → Hf_Si–F_i(0)", "centre": "attractive", "energy_released_eV": {"HSE06": 6.95, "DD-r²SCAN": 8.33, "HISS": 7.5, "r²SCAN": 6.85}, "barrier_rests_on_an_extended_curve_in": "HSE06, DD-r²SCAN, HISS and r²SCAN", "barrier_on_the_curves_eV": {"HSE06": 0.0, "DD-r²SCAN": 0.07, "HISS": 0.0, "r²SCAN": 0.04}, "emitted_light_eV": {"HSE06": 0.24, "DD-r²SCAN": 0.61, "HISS": 0.33}, "no_cross_section": "No usable electron–phonon coupling was obtained."}, "hole_capture": {"reaction": "Hf_Si–F_i(0) + h⁺ → Hf_Si–F_i(+1)", "centre": "neutral", "energy_released_eV": {"HSE06": 0.87, "DD-r²SCAN": 2.25, "HISS": 1.47, "r²SCAN": -0.24}, "barrier_rests_on_an_extended_curve_in": "r²SCAN", "absorbed_light_that_frees_the_carrier_eV": {"HSE06": 7.58, "DD-r²SCAN": 9.97, "HISS": 8.65}, "no_cross_section": "No usable electron–phonon coupling was obtained."}, "agreement_between_methods": {"the_level_lies": {"in the gap's lower half": "HSE06, DD-r²SCAN and HISS", "outside the gap": "r²SCAN"}, "the_lower_barrier_on_the_curves_is": {"the electron's": "HSE06, DD-r²SCAN, HISS and r²SCAN"}, "the_electron's_capture_is": {"inverted": "HSE06, DD-r²SCAN, HISS and r²SCAN"}, "the_hole's_capture_is": {"not inverted": "HSE06, DD-r²SCAN, HISS and r²SCAN"}, "range_of_λ_among_the_hybrids_as_percent_of_its_mean": 21}, "atoms_in_HSE06": {"orbital_that_takes_the_carrier": "By Löwdin's projections at x = 0.5 and one k-point, which can make like atoms differ, it has 53% on O1 (mostly p) and 39% on F1 (mostly p), and 0% on the half of the atoms that is furthest from the defect.", "bonds_and_near_distances_that_change_most_Å_from_+1_to_0": ["O6–Hf1 2.374 → 3.989", "Hf1–F1 3.458 → 2.027", "O5–Hf1 2.235 → 3.517", "O1–Hf1 3.155 → 2.113", "O1–F1 1.411 → 2.007", "Si1–O5 1.702 → 1.620"], "columns": "atom | place at x = 0, in Å from the defect's middle | move to x = 1, in Å | moments at x = 0 and 1, in μB | Bader charges likewise", "nearest_atoms": ["Hf1 | -1.43 0.27 -0.77 | 1.10 -0.35 0.69 | 0.00 0.00 | 2.73 2.77", "F1 | 1.65 -0.12 0.75 | -0.04 -0.28 -0.35 | 0.00 0.29 | -0.20 -0.59", "O1 | 0.59 -0.79 1.41 | -0.35 -0.17 0.35 | 0.00 0.63 | -0.68 -1.03", "O2 | 0.31 0.66 -1.48 | 0.14 0.00 -0.20 | 0.00 0.00 | -1.47 -1.51", "O3 | -1.46 1.16 0.88 | 0.04 0.13 -0.19 | 0.00 0.00 | -1.46 -1.50", "O4 | -1.39 -1.64 -0.61 | -0.10 0.16 -0.12 | 0.00 0.00 | -1.48 -1.50", "O5 | -2.13 1.72 -2.31 | -0.08 0.03 -0.10 | 0.00 0.00 | -1.65 -1.68", "O6 | -3.78 0.52 -0.99 | -0.35 -0.01 -0.16 | 0.00 0.00 | -1.66 -1.68", "Si1 | -1.18 2.26 -3.62 | -0.08 -0.01 -0.01 | 0.00 0.00 | 3.34 3.35", "O7 | 0.22 -2.73 3.02 | -0.06 -0.24 0.10 | 0.00 0.04 | -1.66 -1.65"]}, "curves_in_HSE06": {"columns": "x | Q in u½Å | the cell's energy in eV above its own minimum, of Hf_Si–F_i(+1) | of Hf_Si–F_i(0). Brackets mark a point that the curve leaves out, as one charge's electrons are changing their state there or before it, and a dash one that wasn't obtained.", "points": ["-0.27 | -5.11 | 2.626 | –", "-0.20 | -3.87 | 1.422 | –", "-0.14 | -2.64 | 0.620 | –", "-0.08 | -1.48 | 0.184 | (6.697)", "0.00 | 0.00 | 0.000 | (6.376)", "0.10 | 1.92 | 0.255 | 5.882", "0.20 | 3.85 | 0.877 | 5.435", "0.30 | 5.77 | 1.635 | 5.120", "0.40 | 7.70 | 2.291 | 4.730", "0.50 | 9.62 | 2.664 | 4.106", "0.60 | 11.55 | 2.696 | 3.209", "0.70 | 13.47 | 2.468 | 2.137", "0.80 | 15.40 | 2.142 | 1.092", "0.90 | 17.32 | 1.896 | 0.306", "1.00 | 19.25 | (1.894) | 0.000", "1.07 | 20.59 | (2.111) | 0.172", "1.13 | 21.72 | (2.474) | 0.615", "1.19 | 22.92 | (3.075) | 1.412", "1.26 | 24.16 | (3.994) | 2.580"]}, "host_crystal": {"primitive_cell_Å": ["4.9192 0.0000 0.0000", "-2.4596 4.2602 0.0000", "0.0000 0.0000 5.4160"], "supercell_matrix": [[-2, 1, 0], [-2, -3, 0], [2, 1, 2]], "nearest_image_Å": 13, "means_over_directions_in_r²SCAN": {"optical_permittivity": 2.4, "static_permittivity": 4.5, "mean_longitudinal_optical_phonon_meV": 124}, "masses_of_one_band_and_valley_in_HSE06": {"electron": {"density_of_states": 0.49, "harmonic_mean": 0.49}, "hole": {"density_of_states": 4.2, "harmonic_mean": 3.0}}}, "notes_on_the_results": {"notes_with_values_in_HSE06_unless_they_name_another_method": ["In Hf_Si–F_i(+1), Hf has left its site.", "The search for starts, in HSE06 or r²SCAN, met a state well under its own lowest Hf_Si–F_i(+1), at this charge or another, in which the host had rearranged further or another defect had formed. That state wasn't taken as a start.", "At the other charge's structure Hf_Si–F_i(+1) has a lower electronic state than the one whose values are given: by 1.46 eV in DD-r²SCAN (net spin 2 μB), 1.02 eV in HISS (net spin 2 μB) and 0.45 eV in r²SCAN (net spin 2 μB).", "This Hf_Si–F_i(0) lies 0.06 eV above the lowest that was found at that charge, and so is metastable. The level between the two charges' lowest states is at 0.81 eV from the valence band's edge.", "In HSE06 and HISS the carrier changes its orbital on the defect between the minima. The curves keep to one orbital, so barriers beyond that change are less sure.", "In HSE06, DD-r²SCAN, HISS and r²SCAN a curve has a hump between the minima, so the straight line is a poor path, and its barriers, phonon energies and cross-sections may be far off.", "In DD-r²SCAN and r²SCAN an atom ended over 0.25 Å from its start, so the values are for another structure than HSE06's.", "In r²SCAN the level lies outside the gap, so one of the two charges would give up its carrier to a band.", "In r²SCAN the relaxation energy of Hf_Si–F_i(+1) is from a calculated point that the curves leave out, where the carrier has partly spread. The extended curve passes above it, at 1.59 eV, since the spreading lowers that point and the extension can overshoot, so the hole's barrier is rough.", "A level that involves a strongly relaxed state can depend on the cell. "]}, "run_times": ["HSE06 relaxation and search for lower electronic states in our DFT code, 4 runs (145 atoms): 19 to 58 s each on one H100.", "HSE06 in our DFT code: both charges' relaxations, the points of both curves, and the searches for lower electronic states (145 atoms): 235 s on one H100.", "HSE06 relaxation of the perfect supercell, and band edges in the primitive cell, in our DFT code (144 atoms): 15 s on one H200.", "DD-r²SCAN in our DFT code: both charges' relaxations, the points of both curves, and the searches for lower electronic states (145 atoms): 515 s on one H100.", "DD-r²SCAN relaxation of the perfect supercell, and band edges in the primitive cell, in our DFT code (144 atoms): 16 s on one H200.", "HISS in our DFT code: both charges' relaxations, the points of both curves, and the searches for lower electronic states (145 atoms): 296 s on one H100.", "HISS relaxation of the perfect supercell, and band edges in the primitive cell, in our DFT code (144 atoms): 24 s on one H200.", "r²SCAN in our DFT code: both charges' relaxations, the points of both curves, and the searches for lower electronic states (145 atoms): 1,055 s on 32 vCPUs (AMD EPYC 9755).", "r²SCAN relaxation of the perfect supercell, and band edges in the primitive cell, in our DFT code (144 atoms): 10 s on 32 vCPUs (AMD EPYC)."]}